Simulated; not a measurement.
{"formula": "Cu2Mn3TiS8", "space_group": "R-3m", "property": "magnetocrystalline anisotropy and orbital moments", "method": {"name": "r²SCAN with spin–orbit coupling, in the projected form, by second variation, summed by tetrahedra, without the spins' canting", "program": "dft", "known_error": "On 20 ferromagnetic metals in our tests, given their measured structures and orders, it had the measured easy direction for 16 and the anisotropy constant within a factor of two for 10, but another order can reverse its sign. r²SCAN has no unique form for spins that can tilt. On 60 random magnets with small cells, in the DFT code but with smearing, older PAW data and coarser k-meshes, the spin–orbit part in its multicollinear form, which we trust less, differed from the projected form's by a median of 21%, and had the other sign for 6."}, "notes": ["The anisotropy is for 0 K, and includes the dipolar energy. We haven't tested the orbital moments against measurements.", "An element's sites are numbered as they come in the structure.", "The remaining notes are on the crystal's structure and ground state.", "Without a U, r²SCAN can turn an insulating sulfide or selenide with moments into a metal, as r²SCAN did GaV₄S₈ in our tests, though most such metals had no gap in HSE06 either.", "r²SCAN can give a metal moments that are too large, or that the real one lacks, and can choose the wrong order."], "values": {"anisotropy_constant_MJ_per_m3": -0.032, "anisotropy_energy_meV_per_magnetic_atom": -0.016, "easy_plane_at_right_angles_to": "c", "direction_is_clear_of_the_k_point_error": true, "field_that_turns_it_out_of_the_plane_T": 0.15, "spin_magnetisation_T": 0.52, "orbital_moments_μB": {"spins along c": {"Cu": 0.013, "Ti": -0.005}, "spins along a": {"Cu": 0.012, "Ti": -0.007}}}, "structure": {"cell": {"a": 7.067, "c": 17.031}, "sites": [["Cu", "6c", 0, 0, 0.376], ["Mn", "9d", 0.5, 0, 0.5], ["Ti", "3a", 0, 0, 0], ["S", "6c", 0, 0, 0.244], ["S", "18h", 0.1586, 0.8414, 0.0859]], "relaxed_in": "r²SCAN", "starting_structure": "a calculated one, made by putting other elements into a structure from the Materials Project or the Crystallography Open Database and relaxing it with the learned potential PET-OMat"}, "ground_state": {"method": "r²SCAN", "program": "dft", "energy_above_hull_meV_per_atom": 5, "magnetic_order": "ferromagnetic"}, "notes_on_the_results": {"notes": ["Spin–orbit coupling is added to the collinear state by second variation. In r²SCAN the spin moments within atomic spheres are Cu −0.12, Mn 3.60, Ti 0.29, S1 −0.07, S2 −0.07 μB.", "The spins lie in the plane at right angles to c. Along c they cost 0.0161 meV per magnetic atom more, so K = −0.0315 MJ/m³, to within about 0.0023 from the k-points and how they are summed.", "In meV per magnetic atom, the energy along a less that along c is made of +0.0236 from spin–orbit coupling in second variation with smearing, −0.0023 from removing the smearing and −0.0374 from the dipolar fields between the atoms (without a sample's shape). Half the change in each element's spin–orbit energy is Cu −0.0083, Mn +0.0214, Ti −0.0016, S +0.0124. That splits what two elements cause together equally between them, and would add up to the first part if second order were exact.", "Orbital moments are means over a site's atoms, projected on orthogonalised (Löwdin) atomic orbitals, in second variation, and positive where parallel to the atom's spin.", "As a magnet it has no easy axis, and so no magnetic hardness.", "The dipolar part is summed over the spin density of the run without spin–orbit coupling. It leaves out each atom's field on itself, taking an atom to be all the points that lie nearest to it. With touching spheres as the atoms, it would be −0.0365 meV per magnetic atom, in place of −0.0374.", "In its projected form, r²SCAN sees the spin density only along the direction that is being tested, so a tilt of the spins away from that direction has no exchange field. Symmetry lets the spins cant when they lie along some of these directions. The projected form leaves out the energy of that canting, which can exceed the whole anisotropy, and reverse its sign.", "The finest k-mesh has 1,944 points. The directions' energies are summed on it by tetrahedra, which have no smearing but converge more slowly with the k-mesh. The density, the spin and orbital moments and the elements' shares have a Gaussian smearing of 0.1 eV. The PAW data and the cutoff, of 528 eV, are the defaults of the DFT code."]}, "run_times": {"this_property": ["r²SCAN single point (14 atoms, 243 k-points, spin-polarised): 35 s on 4 vCPUs (Intel Xeon).", "NumPy and SciPy, dipolar sum over the spin density: 10 s on 4 vCPUs (Intel Xeon).", "r²SCAN single point with force-theorem magnetic anisotropy, continued from the converged state (14 atoms, 243 k-points, 1,944-point k-mesh for the non-self-consistent bands, spin-polarised): 4.6 min on 4 vCPUs (Intel Xeon).", "Together these used 21 vCPU-minutes."]}}